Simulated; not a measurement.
{"formula": "HgGaAlS4", "space_group": "I-4", "property": "effective masses", "method": {"name": "r²SCAN without spin–orbit coupling or phonons, as the bare bands' conductivity masses, averaged over each edge's carriers at 300 K", "program": "The DFT code and BoltzTraP2 26.3.1", "known_error": "In our tests against HSE06 with spin–orbit coupling, r²SCAN's mean masses were 8% off for the electrons of 12 semiconductors and 13% off for the holes of nine, which were mostly too light."}, "notes": ["A carrier's mass is the harmonic mean over directions.", "The distance to the next band is the least at one k-point, among the states within 0.1 eV of the edge.", "The remaining notes are on the crystal's structure and ground state.", "The gap in r²SCAN is typically 20 to 30% too narrow, by our tests."], "values": {"electron_mass_mₑ": 0.27, "electron_masses_by_direction_mₑ": {"in the ab plane": 0.24, "along c": 0.36}, "electron_density_of_states_mass_mₑ": 0.27, "effective_density_of_conduction_states_at_300_K_per_cm3": 3.5e+18, "conduction_bottom_at": "Γ", "distance_to_the_next_conduction_band_eV": 1.51, "hole_mass_mₑ": 1.7, "hole_masses_by_direction_mₑ": {"in the ab plane": 1.7, "along c": 1.7}, "hole_density_of_states_mass_mₑ": 5.6, "effective_density_of_valence_states_at_300_K_per_cm3": 3.3e+20, "valence_top_at": "Γ", "distance_to_the_next_valence_band_eV": 0.01}, "structure": {"cell": {"a": 5.582, "c": 10.266}, "sites": [["Hg", "2a", 0, 0, 0], ["Ga", "2c", 0, 0.5, 0.25], ["Al", "2b", 0, 0, 0.5], ["S", "8g", 0.2234, 0.2305, 0.3653]], "relaxed_in": "r²SCAN", "starting_structure": "a calculated one, made by putting other elements into a structure from the Materials Project or the Crystallography Open Database and relaxing it with the learned potential PET-OMat"}, "ground_state": {"method": "r²SCAN", "program": "dft", "energy_above_hull_meV_per_atom": 2, "magnetic_order": "none"}, "run_times": {"this_property": ["r²SCAN single point with band energies, 2 runs (7 atoms, 4×4×4 k-mesh): 19 s (bands at 77 k-points) and 21 s (bands at 67 k-points) on 4 vCPUs (Intel Xeon).", "r²SCAN single point with band energies, 4 runs (7 atoms, 4×4×4 k-mesh): from 11 s (bands at 267 k-points) to 15 s (bands at 320 k-points) on 16 vCPUs (Intel Xeon), summing to 51 s.", "BoltzTraP2, band interpolation and Boltzmann transport (7 atoms, 4 bands, 665 irreducible k-points): 35 s on 4 vCPUs (AMD EPYC).", "Together these used 19 vCPU-minutes."]}}